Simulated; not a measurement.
{"formula": "Ga4As3P", "space_group": "P-43m", "property": "shifts of the vibrations at Γ with pressure", "method": {"name": "harmonic modes at Γ, from force constants by perturbation theory in r²SCAN, in cells with 2% less and more volume, with the shape and atoms relaxed", "program": "The DFT code, with our own scripts for the modes and their slopes", "known_error": "In our tests on 14 insulators without moments, half of 62 measured slopes, all under 10 cm⁻¹ per GPa, were met within 0.4, and nine in ten within 1.1."}, "notes": ["A Grüneisen parameter is −d ln ν/d ln V, and a slope is that times the frequency over the bulk modulus, both at zero pressure and 0 K.", "In our tests, two codes' Grüneisen parameters differed by up to 0.15 for lines above 170 cm⁻¹, and mostly by up to 0.4 for those from 90 to 150, and none under 90 was compared. For a line near 90 cm⁻¹ that pressure softens fast, they were −5.9 and −4.4.", "Polar modes are taken at their transverse frequencies.", "The remaining notes are on the crystal's structure and ground state.", "The gap in r²SCAN is typically 20 to 30% too narrow, by our tests."], "values": {"highest_mode_slope_cm-1_per_GPa": 6.3, "highest_mode_gruneisen_parameter": 1.41, "least_gruneisen_parameter_of_modes_from_50_cm-1": -1.0, "modes": [{"frequency_cm-1": 85, "symmetry": "T1", "allowed_in": "neither Raman nor infrared", "gruneisen_parameter": -1.0, "slope_cm-1_per_GPa": -1.1, "kinetic_energy_and_motion": "Ga 58%, As 42%"}, {"frequency_cm-1": 91, "symmetry": "T2", "allowed_in": "Raman and infrared", "gruneisen_parameter": -0.8, "slope_cm-1_per_GPa": -1.0, "kinetic_energy_and_motion": "Ga 68%, As 23%"}, {"frequency_cm-1": 236, "symmetry": "T2", "allowed_in": "Raman and infrared", "gruneisen_parameter": 1.3, "slope_cm-1_per_GPa": 4.0, "kinetic_energy_and_motion": "As 84%; stretches Ga–As"}, {"frequency_cm-1": 238, "symmetry": "A1", "allowed_in": "Raman", "gruneisen_parameter": 1.07, "slope_cm-1_per_GPa": 3.3, "kinetic_energy_and_motion": "Ga 100%"}, {"frequency_cm-1": 242, "symmetry": "E", "allowed_in": "Raman", "gruneisen_parameter": 0.97, "slope_cm-1_per_GPa": 3.1, "kinetic_energy_and_motion": "Ga 100%"}, {"frequency_cm-1": 254, "symmetry": "T1", "allowed_in": "neither Raman nor infrared", "gruneisen_parameter": 1.66, "slope_cm-1_per_GPa": 5.5, "kinetic_energy_and_motion": "As 58%, Ga 42%; stretches Ga–As"}, {"frequency_cm-1": 264, "symmetry": "T2", "allowed_in": "Raman and infrared", "gruneisen_parameter": 1.31, "slope_cm-1_per_GPa": 4.5, "kinetic_energy_and_motion": "As 51%, Ga 48%; stretches Ga–As"}, {"frequency_cm-1": 342, "symmetry": "T2", "allowed_in": "Raman and infrared", "gruneisen_parameter": 1.41, "slope_cm-1_per_GPa": 6.3, "kinetic_energy_and_motion": "P 82%, Ga 18%; stretches Ga–P"}], "bulk_modulus_GPa": 76}, "structure": {"cell": {"a": 5.611}, "sites": [["Ga", "4e", 0.2457, 0.2457, 0.2457], ["As", "3c", 0, 0.5, 0.5], ["P", "1a", 0, 0, 0]], "relaxed_in": "r²SCAN", "starting_structure": "an ordered model of a disordered alloy, made by putting other elements into a structure from the Materials Project or the Crystallography Open Database and relaxing it with the learned potential PET-OMat"}, "ground_state": {"method": "r²SCAN", "program": "dft", "energy_above_hull_meV_per_atom": 5, "magnetic_order": "none"}, "notes_on_the_results": {"notes": ["A separate calculation of its harmonic spectrum, by frozen waves, found no imaginary mode at its own wavevectors."]}, "run_times": {"this_property": ["r²SCAN relaxation in a fixed cell, 3 runs (8 atoms, 256 k-points): from 10 s (1 step) to 16 s (3 steps) on 4 vCPUs (AMD EPYC), summing to 37 s.", "r²SCAN DFPT Γ-point phonons with their ground state, 3 runs (8 atoms, 128 k-points): 15 to 22 s each on 16 vCPUs (AMD EPYC), summing to 57 s.", "Together these used 18 vCPU-minutes."]}}